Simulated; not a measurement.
{"formula": "K2PdF5", "space_group": "P4/mmm", "property": "altermagnetism and spin splitting", "method": {"name": "r²SCAN", "program": "dft", "known_error": "Its classing of a given order agreed with a second analysis for all 137 antiferromagnets in our tests, so it is as sure as the calculated order and structure."}, "notes": ["The remaining notes are on the crystal's structure and ground state.", "r²SCAN can choose the wrong magnetic order, or give one to a crystal that really has none."], "caution": "The crystal's structure or ground state is in some doubt; see the notes after the results.", "values": {"is_altermagnet": false, "largest_spin_moment_within_a_sphere_μB": 0.41}, "structure": {"cell": {"a": 5.817, "c": 4.176}, "sites": [["K", "2e", 0, 0.5, 0.5], ["Pd", "1a", 0, 0, 0], ["F", "1b", 0, 0, 0.5], ["F", "4j", 0.2379, 0.2379, 0]], "relaxed_in": "r²SCAN", "starting_structure": "a calculated one from the Alexandria database"}, "ground_state": {"method": "r²SCAN", "program": "dft", "energy_above_hull_meV_per_atom": 27, "magnetic_order": "antiferromagnetic"}, "notes_on_the_results": {"notes": ["In the calculated order, spins are opposed in all of the Pd–Pd pairs at 4.18 Å and in half at 5.82 Å. The real crystal's pattern can be another.", "It isn't an altermagnet, since a translation takes one spin's atoms to the other's, which makes the two spins' bands the same at every k-point. None of the orders that were searched is one.", "The remaining notes are on the crystal's structure and ground state.", "Without a U, the gap in r²SCAN of a compound with moments on an open d shell can be several times too narrow."]}}